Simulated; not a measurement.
{"formula": "Ba3B6O11F2", "space_group": "P2_1", "property": "piezoelectric response", "method": {"name": "r²SCAN, from the Berry phases and stresses of strained cells, the Born charges and the vibrations at Γ, at 0 K", "program": "dft", "known_error": "In our tests of r²SCAN on three crystals like wurtzite, d₃₃ was 2 to 20% from the measured one, and a soft crystal's coefficients, or those whose electrons' and atoms' parts largely cancel, can be much further off."}, "notes": ["The coefficients are the independent ones of one domain, in Voigt's notation, with x along a and y in the plane of a and b. e is for a held strain, and d for a free crystal. Both change sign in the inverted crystal.", "The remaining notes are on the crystal's structure and ground state.", "The gap in r²SCAN is typically 20 to 30% too narrow, by our tests."], "values": {"largest_longitudinal_e_C_per_m2": 0.19, "largest_longitudinal_d_pC_per_N": 2.1, "largest_shear_d_pC_per_N": 5.6, "size_of_hydrostatic_d_pC_per_N": 0.5, "largest_longitudinal_g_mV_m_per_N": 26.5, "largest_thickness_coupling_k2_percent": 0.3, "largest_shear_thickness_coupling_k2_percent": 1.5, "largest_clamped_film_e31f_C_per_m2": 0.29, "largest_harvesting_figure_GPa": 1.1, "e_C_per_m2": {"e14": 0.07, "e16": -0.21, "e21": 0.05, "e22": 0.02, "e23": -0.16, "e25": -0.04, "e34": -0.18, "e36": -0.03}, "d_pC_per_N": {"d14": 2.1, "d16": -5.2, "d21": 1.7, "d22": 0.9, "d23": -3.0, "d25": -1.2, "d34": -2.7, "d36": 0.0}, "elastic_constants_GPa": {"C11": 150, "C12": 47.6, "C13": 72.1, "C22": 207, "C23": 78.2, "C33": 112, "C44": 64.6, "C55": 56.1, "C66": 44.5, "C15": 22.5, "C25": 9.1, "C35": 5.7, "C46": 12.0}}, "structure": {"cell": {"a": 6.571, "b": 8.521, "c": 9.696, "beta": 101.27}, "sites": [["Ba", "2a", 0.0054, 0, 0.2398], ["Ba", "2a", 0.4363, 0.1537, 0.9649], ["Ba", "2a", 0.4383, 0.6465, 0.4578], ["B", "2a", 0.0052, 0.3202, 0.4524], ["B", "2a", 0.0791, 0.6274, 0.1358], ["B", "2a", 0.0821, 0.8528, 0.9338], ["B", "2a", 0.0916, 0.0959, 0.6349], ["B", "2a", 0.289, 0.3818, 0.2026], ["B", "2a", 0.3091, 0.8596, 0.7335], ["O", "2a", 0.0067, 0.6761, 0.2648], ["O", "2a", 0.0538, 0.4765, 0.4483], ["O", "2a", 0.0578, 0.022, 0.9584], ["O", "2a", 0.1164, 0.2917, 0.1582], ["O", "2a", 0.1214, 0.773, 0.0692], ["O", "2a", 0.1415, 0.2207, 0.535], ["O", "2a", 0.1765, 0.7612, 0.6237], ["O", "2a", 0.2618, 0.8214, 0.8687], ["O", "2a", 0.2841, 0.5414, 0.1864], ["O", "2a", 0.2876, 0.0241, 0.6958], ["O", "2a", 0.4704, 0.307, 0.2637], ["F", "2a", 0.3583, 0.4359, 0.8874], ["F", "2a", 0.3675, 0.933, 0.3863]], "relaxed_in": "r²SCAN", "starting_structure": "a measured one from the Crystallography Open Database"}, "ground_state": {"method": "r²SCAN", "program": "dft", "energy_above_hull_meV_per_atom": 0, "magnetic_order": "none"}, "notes_on_the_results": {"notes": ["The longitudinal e is largest in size along (x, y, z) = (0.00, 0.57, 0.82), at −0.19 C/m². Of that, +0.07 comes from the electrons with the atoms held, and −0.26 from the atoms' shifts.", "A plate's most nearly longitudinal thickness vibration has a coupling k² of up to 0.3%, with the plate's normal along (x, y, z) = (−0.19, 0.45, 0.87). Along it, the static permittivity with the cell held is 9.0, and the stiffness against stretching is 142 GPa. A shear thickness vibration's k² is up to 1.5%, with the normal along (x, y, z) = (−0.92, 0.00, 0.40). Its motion is along (x, y, z) = (0.00, 1.00, 0.00), with an e of 0.22 C/m² in size and a stiffness at zero field of 39.0 GPa. The static permittivity along that normal is 9.2.", "In a film that its substrate holds in the plane, the transverse coefficient e₃₁,f, which is the charge on its faces for a stretch in the plane, is up to 0.29 C/m² in size, with the film's normal along (x, y, z) = (−0.85, 0.46, 0.26). With that normal, e₃₁,f is +0.29 C/m² for a stretch along (x, y, z) = (0.38, 0.88, −0.29), against −0.02 for one across that. Of the +0.29, −0.17 comes from the electrons with the atoms held, and +0.46 from the atoms' shifts, to which the vibration at 123 cm⁻¹ (56% Ba and 28% O, by kinetic energy) gives +0.27. The harvesting figure e₃₁,f²/ε is up to 1.1 GPa, with the normal along (x, y, z) = (−0.86, 0.46, 0.21), where the film's relative permittivity is 8.9.", "In size, the largest longitudinal d is 2.1 pC/N, along (x, y, z) = (−0.15, 0.54, 0.83). The largest voltage coefficient g of a plate with electrodes on its faces, which is d over the free crystal's permittivity, both along its normal, is 26.5 mV m/N, along (x, y, z) = (−0.10, 0.55, 0.83). The largest shear coefficient of any cut is 5.6 pC/N in size, with the field along (x, y, z) = (−0.94, 0.00, 0.34), and the shear in a plane that contains the field. The hydrostatic coefficient, which is the polarisation that an equal pressure on all sides gives, is 0.5 pC/N in size. For a field along the polar axis, in whichever sense gives the larger result, the least of the three principal strain coefficients is −1.8 pC/N."]}, "run_times": {"this_property": ["r²SCAN DFPT Γ-point phonons, permittivity and Born charges with their ground state (44 atoms, 24 k-points, further k-points of its own for the field's response): 5.0 min on 16 vCPUs (AMD EPYC).", "r²SCAN single point with Berry-phase polarisation, 9 runs (44 atoms, 36 k-points): 16 to 44 s each on 16 vCPUs (Intel Xeon), summing to 4.2 min.", "Together these used 2.4 vCPU-hours."]}}